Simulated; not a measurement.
{"formula": "C12H13CsO9", "space_group": "P-1", "property": "electric field gradients and quadrupole couplings", "method": {"name": "r²SCAN+rVV10", "program": "dft", "known_error": "In our tests on 74 crystals, 83 quadrupole couplings of various elements lay typically 10% from the measured ones, and within 25% four times in five, though small ones can be far off."}, "notes": ["The gradients are for atoms at rest. Vzz is the tensor's principal value of largest size. A coupling is the size of eQVzz/h, for the isotope's tabulated quadrupole moment Q (Stone, IAEA, INDC(NDS)-0833, 2021). A site's number counts its element's sites in the structure's order.", "Our tests had no ²H. Where water or a CH₃, NH₃ or NH₄ group turns, a measured coupling is an average, and can be far smaller.", "The remaining notes are on the crystal's structure and ground state.", "The gap in r²SCAN+rVV10 is typically 20 to 30% too narrow, by our tests."], "caution": "Some of these results are doubtful; see the notes after them.", "structure": {"cell": {"a": 8.048, "b": 9.612, "c": 9.791, "alpha": 117.1, "beta": 93.95, "gamma": 98.92}, "sites": [["Cs", "2i", 0.2334, 0.0471, 0.3134], ["H", "2i", 0.005, 0.439, 0.8077], ["H", "2i", 0.0154, 0.4096, 0.5406], ["H", "2i", 0.0756, 0.8132, 0.4365], ["H", "2i", 0.1588, 0.1408, 0.9889], ["H", "2i", 0.1741, 0.6907, 0.0278], ["H", "2i", 0.235, 0.8328, 0.5547], ["H", "2i", 0.2529, 0.6608, 0.3249], ["H", "2i", 0.2809, 0.4674, 0.9588], ["H", "2i", 0.2912, 0.5441, 0.5017], ["H", "2i", 0.3431, 0.086, 0.771], ["H", "2i", 0.4204, 0.8095, 0.9927], ["H", "2i", 0.4736, 0.4087, 0.0739], ["H", "2i", 0.5176, 0.695, 0.7335], ["C", "2i", 0.0081, 0.7509, 0.8951], ["C", "2i", 0.1235, 0.4987, 0.7927], ["C", "2i", 0.1238, 0.4774, 0.6316], ["C", "2i", 0.1591, 0.6803, 0.9114], ["C", "2i", 0.2442, 0.2554, 0.7533], ["C", "2i", 0.2685, 0.5485, 0.6111], ["C", "2i", 0.2727, 0.4358, 0.8356], ["C", "2i", 0.3113, 0.9119, 0.8723], ["C", "2i", 0.3285, 0.7632, 0.8863], ["C", "2i", 0.4008, 0.6375, 0.7534], ["C", "2i", 0.4432, 0.5203, 0.8144], ["C", "2i", 0.4625, 0.5944, 0.2971], ["O", "2i", 0.0394, 0.2397, 0.2206], ["O", "2i", 0.0675, 0.1998, 0.9798], ["O", "2i", 0.1208, 0.1643, 0.6556], ["O", "2i", 0.1956, 0.8085, 0.448], ["O", "2i", 0.2724, 0.0218, 0.9899], ["O", "2i", 0.3011, 0.5742, 0.2411], ["O", "2i", 0.3424, 0.9214, 0.7513], ["O", "2i", 0.3665, 0.2074, 0.8052], ["O", "2i", 0.4734, 0.3052, 0.5709]], "relaxed_in": "r²SCAN+rVV10", "starting_structure": "a measured one from the Crystallography Open Database"}, "values": {"sites": {"Cs": {"Vzz_1e21_V_per_m2": -8.55, "asymmetry": 0.99, "isotope": "133Cs", "quadrupole_coupling_size_MHz": 0.709, "highest_NQR_line_MHz": 0.136}, "H1": {"Vzz_1e21_V_per_m2": 2.78, "asymmetry": 0.01, "isotope": "2H", "quadrupole_coupling_size_MHz": 0.192, "highest_NQR_line_MHz": 0.144}, "H2": {"Vzz_1e21_V_per_m2": 2.89, "asymmetry": 0.05, "isotope": "2H", "quadrupole_coupling_size_MHz": 0.2, "highest_NQR_line_MHz": 0.152}, "H3": {"Vzz_1e21_V_per_m2": 3.67, "asymmetry": 0.1, "isotope": "2H", "quadrupole_coupling_size_MHz": 0.253, "highest_NQR_line_MHz": 0.197}, "H4": {"Vzz_1e21_V_per_m2": 2.2, "asymmetry": 0.15, "isotope": "2H", "quadrupole_coupling_size_MHz": 0.152, "highest_NQR_line_MHz": 0.12}, "H5": {"Vzz_1e21_V_per_m2": 2.69, "asymmetry": 0.01, "isotope": "2H", "quadrupole_coupling_size_MHz": 0.186, "highest_NQR_line_MHz": 0.14}, "H6": {"Vzz_1e21_V_per_m2": 3.54, "asymmetry": 0.11, "isotope": "2H", "quadrupole_coupling_size_MHz": 0.245, "highest_NQR_line_MHz": 0.19}, "H7": {"Vzz_1e21_V_per_m2": 2.08, "asymmetry": 0.19, "isotope": "2H", "quadrupole_coupling_size_MHz": 0.144, "highest_NQR_line_MHz": 0.114}, "H8": {"Vzz_1e21_V_per_m2": 2.58, "asymmetry": 0.03, "isotope": "2H", "quadrupole_coupling_size_MHz": 0.178, "highest_NQR_line_MHz": 0.135}, "H9": {"Vzz_1e21_V_per_m2": 2.98, "asymmetry": 0.04, "isotope": "2H", "quadrupole_coupling_size_MHz": 0.206, "highest_NQR_line_MHz": 0.156}, "H10": {"Vzz_1e21_V_per_m2": 1.72, "asymmetry": 0.12, "isotope": "2H", "quadrupole_coupling_size_MHz": 0.119, "highest_NQR_line_MHz": 0.093}, "H11": {"Vzz_1e21_V_per_m2": 2.65, "asymmetry": 0.02, "isotope": "2H", "quadrupole_coupling_size_MHz": 0.183, "highest_NQR_line_MHz": 0.138}, "H12": {"Vzz_1e21_V_per_m2": 2.66, "asymmetry": 0.02, "isotope": "2H", "quadrupole_coupling_size_MHz": 0.184, "highest_NQR_line_MHz": 0.139}, "H13": {"Vzz_1e21_V_per_m2": 2.8, "asymmetry": 0.02, "isotope": "2H", "quadrupole_coupling_size_MHz": 0.193, "highest_NQR_line_MHz": 0.146}, "C1": {"Vzz_1e21_V_per_m2": 3.82, "asymmetry": 0.85}, "C2": {"Vzz_1e21_V_per_m2": 1.01, "asymmetry": 0.8}, "C3": {"Vzz_1e21_V_per_m2": 2.43, "asymmetry": 0.78}, "C4": {"Vzz_1e21_V_per_m2": -0.66, "asymmetry": 0.89}, "C5": {"Vzz_1e21_V_per_m2": 4.05, "asymmetry": 0.74}, "C6": {"Vzz_1e21_V_per_m2": 2.45, "asymmetry": 0.77}, "C7": {"Vzz_1e21_V_per_m2": -0.97, "asymmetry": 0.56}, "C8": {"Vzz_1e21_V_per_m2": 4.11, "asymmetry": 0.38}, "C9": {"Vzz_1e21_V_per_m2": -0.94, "asymmetry": 0.74}, "C10": {"Vzz_1e21_V_per_m2": 1.09, "asymmetry": 0.74}, "C11": {"Vzz_1e21_V_per_m2": -1.08, "asymmetry": 0.74}, "C12": {"Vzz_1e21_V_per_m2": 3.9, "asymmetry": 0.84}, "O1": {"Vzz_1e21_V_per_m2": -14.3, "asymmetry": 0.1, "Vzz_axis": "at 90° to its shortest bond (to C)", "isotope": "17O", "quadrupole_coupling_size_MHz": 8.88, "highest_NQR_line_MHz": 2.66}, "O2": {"Vzz_1e21_V_per_m2": 12.3, "asymmetry": 0.21, "Vzz_axis": "at 46° to the line to its nearest atom, an H", "isotope": "17O", "quadrupole_coupling_size_MHz": 7.59, "highest_NQR_line_MHz": 2.26}, "O3": {"Vzz_1e21_V_per_m2": -13.9, "asymmetry": 0.25, "Vzz_axis": "at 88° to its shortest bond (to C)", "isotope": "17O", "quadrupole_coupling_size_MHz": 8.62, "highest_NQR_line_MHz": 2.56}, "O4": {"Vzz_1e21_V_per_m2": -13.7, "asymmetry": 0.79, "Vzz_axis": "at 87° to the line to its nearest atom, an H", "isotope": "17O", "quadrupole_coupling_size_MHz": 8.46, "highest_NQR_line_MHz": 2.32}, "O5": {"Vzz_1e21_V_per_m2": -12.4, "asymmetry": 0.61, "Vzz_axis": "at 88° to its shortest bond (to C)", "isotope": "17O", "quadrupole_coupling_size_MHz": 7.7, "highest_NQR_line_MHz": 2.17}, "O6": {"Vzz_1e21_V_per_m2": 11.7, "asymmetry": 0.18, "Vzz_axis": "at 49° to the line to its nearest atom, an H", "isotope": "17O", "quadrupole_coupling_size_MHz": 7.26, "highest_NQR_line_MHz": 2.16}, "O7": {"Vzz_1e21_V_per_m2": -11.6, "asymmetry": 0.72, "Vzz_axis": "at 86° to its shortest bond (to C)", "isotope": "17O", "quadrupole_coupling_size_MHz": 7.21, "highest_NQR_line_MHz": 2.0}, "O8": {"Vzz_1e21_V_per_m2": 12.4, "asymmetry": 0.23, "Vzz_axis": "at 44° to the line to its nearest atom, an H", "isotope": "17O", "quadrupole_coupling_size_MHz": 7.69, "highest_NQR_line_MHz": 2.28}, "O9": {"Vzz_1e21_V_per_m2": -14.3, "asymmetry": 0.12, "Vzz_axis": "at 90° to its shortest bond (to C)", "isotope": "17O", "quadrupole_coupling_size_MHz": 8.88, "highest_NQR_line_MHz": 2.65}}}, "ground_state": {"method": "r²SCAN+rVV10", "program": "dft", "energy_above_hull_meV_per_atom": 151, "magnetic_order": "none"}, "notes_on_the_results": {"notes": ["By Löwdin's projections, O1's p orbital along the axis of Vzz holds 1.81 electrons, and the two across it 1.48 each on average; O3's p orbital along the axis of Vzz holds 1.82 electrons, and the two across it 1.48 each on average; O9's p orbital along the axis of Vzz holds 1.82 electrons, and the two across it 1.47 each on average. These counts move charge from anions to cations, so they compare only between sites with like neighbours, and to about 0.03 electron. In our tests such counts followed large changes of a gradient, but not always those of about 10%.", "Where the asymmetry is near 1, Vzz's sign and axis say little."]}, "run_times": {"this_property": ["r²SCAN+rVV10 single point with electric field gradients (70 atoms, 64 k-points): 33 s on 16 vCPUs (AMD EPYC).", "r²SCAN+rVV10 single point (70 atoms, 64 k-points): 50 s on 16 vCPUs (AMD EPYC).", "Together these used 22 vCPU-minutes."]}}